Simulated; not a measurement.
{"stack_from_the_bottom_up": "Al(111) | NiSi(010)", "subject": "The electrical resistance and the adhesion of a clean, sharp join of two conductors, as at the floor of a via in a chip's wiring.", "series": ["Sharp joins with Al(111) (what changes is the other conductor, and with it the match of the lattices)", "Sharp joins with NiSi(010) (what changes is the other conductor, and with it the match of the lattices)"], "method": {"structure": "Plane-wave PAW r²SCAN in our DFT code, at 0 K, with a smooth cutoff centred on 480 eV and no spin–orbit coupling. The slab has 48 atoms and 28 Å², with vacuum beyond it and a dipole correction. Its crystals share one plane lattice, at which each bulk was relaxed along the normal. Each lead's outer planes keep that bulk's spacing, and the upper ones move as one block. The rest was relaxed with 28 k-points in the plane and 0.2 eV of Gaussian smearing, without spin.", "search": "The learned potentials PET-MAD-XS and PET-MAD proposed forms, in 360 relaxations and short anneals. Those varied each crystal's translation and twin, and the number of each lead's atoms at its face (by whole formula units), which come from or go to its bulk. 2 of 2 independent searches ended within 0.01 J/m² of PET-MAD's lowest. r²SCAN relaxed 5 forms, and the lowest that kept both leads' crystals whole is given, whose start PET-MAD had put 0.04 J/m² over its own. The faces, their terminations and orientation, and the repeat were chosen, and not searched. The interfaces were kept sharp, so mixing and reaction weren't tried.", "resistance": "Landauer transmission at zero bias between two semi-infinite perfect crystals, from plane-wave PAW DFT in our DFT code, in r²SCAN, PBEsol and LAK (the meta-GGA of Lebeda, Aschebrock and Kümmel), all on one structure. The junction's potential comes from a slab of 92 atoms, with about 15 Å or more of each crystal, k-points that span 38 Å or more, a Gaussian smearing of 0.1 eV and no search for lower electronic states. Each crystal's potential comes from a bulk run of its own. The plane waves fade out smoothly around 480 eV in r²SCAN, 360 eV in PBEsol and 570 eV in LAK. The conductance per area, G, is averaged over the electrons' energies at 300 K, with the atoms at rest, and is summed over 164 inequivalent k-points in r²SCAN, on a fixed mesh of 18×18. With G₁ and G₂ the perfect crystals' ballistic conductances, the specific resistance is 1/G − (1/G₁ + 1/G₂)/2, a formula that takes the arriving electrons' directions to be randomised. 1 fΩ m² is 10⁻¹⁵ Ω m².", "adhesion": "The work of adhesion parts two materials. A bare lead is left with a perfect, pure face, for which any atoms come from or go to its bulk. Each half keeps the stack's plane lattice, and was shaken and relaxed by r²SCAN, with no search for reconstructions. The energies are single points with 60 k-points and 0.15 eV of smearing, extrapolated to none, each with a search for lower electronic states, which tries other magnetic orders in r²SCAN only. PBEsol and RPBE use r²SCAN's structures, scaled evenly to their own mean volume of the two leads."}, "checks_and_errors": {"resistance": "This method missed its lab check. On sharp joins of 27 pairs of elemental metals, the main method differed from the resistances measured in cold, mostly sputtered multilayers by a factor of 1.8 on average, with 16 too high, and several off by over threefold. A magnet counted by a quarter of the sum of its two spins' resistances. Without the 4 pairs that mix most in those samples the mean factor was 1.6. Where two pairs' measurements differ by over 75%, it ordered them rightly 83% of the time. Through a layer of h-BN it was many orders of magnitude under the one measurement, whose transferred sheet may not have been in clean contact. We found no usable measurement for a conducting liner, a residue or a compound's join. As a second code, SIESTA with TBtrans repeated 88 of our smaller junctions in PBEsol, on the same structures and by the same formula. Of those, 53 had a liner or residue, and 81 were drawn at random. It gave no result on 2 more. It hadn't finished 2 more. Our DFT code's whole resistance differed from SIESTA's by a median 1.9%, and by at most 17%.", "adhesion": "Works of adhesion missed our lab check, on 12 similar pairs, nearly all with Cu. Clean cells at 0 K differed from the measurements, most of which were made hot, by 99% of their size on average (10 too high).", "our_tests_of_these_stacks": "In 12 stacks, longer leads with refined k-points moved the resistance by under 4%, but by 9% through graphene. In eight, denser k-points moved the work by under 1%. Relaxing 4 Å more of each lead moved the work by up to 3%, and the resistance by up to 4% in six joins and by 5, 9 and 21% through three crystalline films. In 12 joins drawn at random, a search of twice the effort from another seed found a form over 0.01 J/m² lower once, by 0.02 J/m². Another orientation can change both values far more. ", "limits": "A real join is often rough, mixed or contaminated. A small repeat has no widely spaced misfit dislocations, and fixes the crystals' orientation and strain."}, "layers_in_r²SCAN": {"lower Al": {"crystal": "fcc", "surface_cells": 4, "principal_strains_in_the_plane_percent": [2.2, -0.7], "strain_along_the_normal_percent": -0.6}, "upper NiSi": {"crystal": "MnP type", "axes_of_its_indices_A": [5.1, 3.3, 5.6], "surface_cells": 1, "principal_strains_in_the_plane_percent": [0.7, -2.1], "strain_along_the_normal_percent": 1.1, "least_angle_between_its_closest_rows_and_those_of_the_crystal_below_deg": 14}, "atoms_added_to_the_lower_and_the_upper_lead's_perfect_face": [0, 0]}, "resistance": {"by_method": {"r²SCAN": {"specific_resistance_fOhm_m2": 1.1, "conductance_per_fOhm_m2": 0.4221, "perfect_crystal's_ballistic_conductance_per_fOhm_m2": {"lower Al": 1.37, "upper NiSi": 0.551}, "percent_of_channels_reflected": {"lower Al": 69.1, "upper NiSi": 23.4}, "percent_that_must_reflect_for_want_of_a_channel_at_the_same_wavevector_of_this_cell": {"lower Al": 60.0, "upper NiSi": 0.0}, "change_in_the_resistance_on_every_other_k_point_percent": -5.0}, "PBEsol": {"specific_resistance_fOhm_m2": 1.01, "conductance_per_fOhm_m2": 0.4446, "perfect_crystal's_ballistic_conductance_per_fOhm_m2": {"lower Al": 1.45, "upper NiSi": 0.56}, "percent_of_channels_reflected": {"lower Al": 69.3, "upper NiSi": 20.6}, "percent_that_must_reflect_for_want_of_a_channel_at_the_same_wavevector_of_this_cell": {"lower Al": 61.0, "upper NiSi": 0.0}, "change_in_the_resistance_on_every_other_k_point_percent": -0.4}, "LAK": {"specific_resistance_fOhm_m2": 1.13, "conductance_per_fOhm_m2": 0.4144, "perfect_crystal's_ballistic_conductance_per_fOhm_m2": {"lower Al": 1.35, "upper NiSi": 0.55}, "percent_of_channels_reflected": {"lower Al": 69.3, "upper NiSi": 24.6}, "percent_that_must_reflect_for_want_of_a_channel_at_the_same_wavevector_of_this_cell": {"lower Al": 59.0, "upper NiSi": 0.0}, "program's_estimate_of_the_k_sum's_error_in_the_conductance_percent": 0.7}}, "range_across_methods_as_percent_of_their_mean": 11.3, "what_it_adds_to_a_via_of_10_by_10_nm_in_r²SCAN_ohm": 11.0, "specific_resistance_if_the_join_scattered_every_electron_at_random_from_r²SCAN's_leads_fOhm_m2": 1.27}, "adhesion": {"lower Al | upper NiSi": {"work_of_adhesion_J_m2": {"r²SCAN": 2.56, "PBEsol": 2.75, "RPBE": 2.1}, "work_functions_of_the_parted_faces_in_r²SCAN_eV": {"lower half": 4.12, "upper half": 4.87}}}, "with_copper_for_comparison": {"Cu(111) | Al(111)": {"specific_resistance_fOhm_m2": {"r²SCAN": 0.381, "PBEsol": 0.328, "LAK": 0.408}, "work_of_adhesion_J_m2": {"r²SCAN": 2.55, "PBEsol": 2.68, "RPBE": 1.96}}, "Cu(111) | NiSi(010)": {"specific_resistance_fOhm_m2": {"r²SCAN": 0.787, "PBEsol": 0.759, "LAK": 0.808}, "work_of_adhesion_J_m2": {"r²SCAN": 2.72, "PBEsol": 2.91, "RPBE": 2.0}}}, "bonds_and_charges_in_r²SCAN": {"lower Al | upper NiSi": {"spacing_of_the_two_first_layers_A": 2.0, "their_ranges_of_heights_A": [0.24, 0.16], "pairs_of_the_two_materials": {"Al-Si": {"shortest_A": 2.52, "within_2.78_A": {"per_nm2": 14.3, "mean_A": 2.55}}, "Al-Ni": {"shortest_A": 2.49, "within_3.01_A": {"per_nm2": 21.4, "mean_A": 2.57}}}, "atoms_at_the_interface": {"lower Al": {"Al": {"atoms": 4, "mean_bader_charge_e": 0.73}}, "upper NiSi": {"Ni": {"atoms": 2, "mean_bader_charge_e": -1.02}, "Si": {"atoms": 2, "mean_bader_charge_e": -0.42}}}}, "the leads' deeper relaxed planes": {"lower Al": {"Al": {"atoms": 8, "mean_bader_charge_e": 0.0}}, "upper NiSi": {"Ni": {"atoms": 6, "mean_bader_charge_e": -0.54}, "Si": {"atoms": 6, "mean_bader_charge_e": 0.53}}}, "net_bader_charge_e_per_nm2": {"lower Al": 10.4, "upper NiSi": -10.4}}, "structure": {"about": "The relaxed slab. Its first 8 atoms and its next 12 are perfect crystal, which the lower and the upper lead continue.", "cell_A": [[5.0017, 0.0, 0.0], [0.0, 5.6097, 0.0], [0.0, 0.0, 35.0]], "atoms_A": [["Al", 3.376, 0.0, 8.793], ["Al", 0.875, 1.402, 8.793], ["Al", 3.376, 2.805, 8.793], ["Al", 0.875, 4.207, 8.793], ["Al", 4.22, 1.402, 6.5], ["Al", 1.719, 2.805, 6.5], ["Al", 4.22, 4.207, 6.5], ["Al", 1.719, 0.0, 6.5], ["Ni", 4.775, 5.218, 24.467], ["Ni", 2.274, 4.548, 24.467], ["Si", 0.625, 3.004, 24.467], ["Si", 3.126, 1.153, 24.467], ["Ni", 2.191, 2.413, 26.157], ["Ni", 4.691, 1.743, 26.157], ["Si", 1.339, 0.199, 26.157], ["Si", 3.839, 3.957, 26.157], ["Ni", 4.775, 5.218, 27.848], ["Ni", 2.274, 4.548, 27.848], ["Si", 0.625, 3.004, 27.848], ["Si", 3.126, 1.153, 27.848], ["Al", 0.765, 1.307, 15.844], ["Al", 3.265, 2.846, 15.843], ["Al", 0.855, 4.197, 15.604], ["Al", 3.354, 5.567, 15.603], ["Al", 1.721, 2.761, 13.441], ["Al", 4.189, 4.159, 13.387], ["Al", 1.69, 0.012, 13.388], ["Al", 4.221, 1.409, 13.441], ["Al", 2.526, 4.186, 11.103], ["Al", 0.026, 5.601, 11.104], ["Al", 2.542, 1.392, 11.1], ["Al", 0.04, 2.79, 11.102], ["Ni", 4.796, 5.166, 17.641], ["Ni", 2.295, 4.599, 17.643], ["Si", 0.658, 2.977, 17.805], ["Si", 3.161, 1.18, 17.802], ["Ni", 2.188, 2.423, 19.461], ["Ni", 4.688, 1.733, 19.462], ["Si", 1.327, 0.182, 19.348], ["Si", 3.828, 3.975, 19.347], ["Ni", 4.784, 5.214, 21.082], ["Ni", 2.281, 4.552, 21.082], ["Si", 0.614, 3.028, 21.108], ["Si", 3.115, 1.128, 21.107], ["Ni", 2.189, 2.413, 22.779], ["Ni", 4.687, 1.743, 22.778], ["Si", 1.337, 0.195, 22.778], ["Si", 3.839, 3.96, 22.777]]}, "run_times": ["r²SCAN relaxation of a bulk crystal, in our DFT code (1 atoms): 3 s on 8 vCPUs (AMD EPYC).", "r²SCAN relaxation of a bulk crystal, in our DFT code (8 atoms): 23 s on 16 vCPUs (AMD EPYC).", "r²SCAN relaxation of the bulk crystals on their common plane lattice, in our DFT code (8 atoms): 70 s on 16 vCPUs (Intel Xeon).", "search for the stack's forms with the learned potentials PET-MAD-XS and PET-MAD, 2 runs (48 atoms): 275 to 279 s each on 16 vCPUs (AMD EPYC).", "r²SCAN relaxation of the stack, in our DFT code, 5 runs (48 atoms): 47 to 98 s each on 16 vCPUs (AMD EPYC, AMD EPYC 9R45, Intel Xeon 6975P-C).", "r²SCAN single point, in our DFT code, 3 runs (20 to 48 atoms): 83 to 543 s each on 16 vCPUs (AMD EPYC, AMD EPYC 9755, Intel Xeon Platinum 8488C).", "r²SCAN relaxation of one of the parted halves, in our DFT code, 2 runs (20 to 28 atoms): 22 to 77 s each on 16 vCPUs (AMD EPYC 9755, Intel Xeon).", "PBEsol relaxation of a bulk crystal, in our DFT code (1 atoms): 6 s on 8 vCPUs (AMD EPYC).", "PBEsol relaxation of a bulk crystal, in our DFT code (8 atoms): 32 s on 16 vCPUs (AMD EPYC).", "PBEsol single point, in our DFT code, 3 runs (20 to 48 atoms): 26 to 276 s each on 16 vCPUs (AMD EPYC, Intel Xeon).", "RPBE relaxation of a bulk crystal, in our DFT code (1 atoms): 6 s on 8 vCPUs (AMD EPYC).", "RPBE relaxation of a bulk crystal, in our DFT code (8 atoms): 24 s on 16 vCPUs (AMD EPYC).", "RPBE single point, in our DFT code, 3 runs (20 to 48 atoms): 28 to 216 s each on 16 vCPUs (AMD EPYC, Intel Xeon 6975P-C).", "r²SCAN transmission in our DFT code (92 atoms): 365 s on 32 vCPUs (AMD EPYC 9755).", "PBEsol transmission in our DFT code (92 atoms): 397 s on 32 vCPUs (Intel Xeon).", "LAK transmission in our DFT code (92 atoms): 335 s on 32 vCPUs (AMD EPYC).", "LAK transmission in our DFT code (92 atoms): 97 s on one H100."]}